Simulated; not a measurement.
{"what": "The passage of one Cd atom through monolayer 1H-MoSe₂ with one Se vacancy in the upper face.", "series": ["Metals through monolayer 1H-MoSe₂ with one Se vacancy in the upper face (the metal changes)", "Cd through openings in monolayer 1H-MoSe₂ (the opening changes)", "Cd through sheets with one chalcogen vacancy in the upper face (the sheet changes)"], "method": "Plane-wave PAW DFT in our DFT code, with a smooth cutoff about 450 eV, Gaussian smearing of 0.01 eV, a dipole correction and a search for lower electronic states at each minimum and top. Structures, and every value that names no other method, are from r²SCAN+rVV10 on Γ alone, at its own lattice constant. The values of HSE06+rVV10, rev-vdW-DF2, RPBE are single points at those structures, and not their own minima or saddles. HSE06's rVV10 has our DFT code's own fitted damping. RPBE has no dispersion. Each value under energies includes the change that r²SCAN+rVV10 gave on a Γ-centred 3×3 k-mesh. The periodic cell is neutral, with one guest, and the sheet free-standing, with no substrate, metal film or field. Energies are static, with no zero-point or thermal terms, and with collinear spin and no spin–orbit coupling.", "search": "The learned potential PET-MAD-S 1.6 proposed the structures: it dropped the atom on up to ten spots of each face (or of one, where they're alike) and put it at 16 random places in the sheet, all within 2.5 Å of the defect's middle, and relaxed 13 ways through, of which 2 had their minima relaxed in DFT. The minima and tops given here were then relaxed in r²SCAN+rVV10, with every atom free and the cell fixed, the tops by a climbing elastic band. The atom was also dropped into the widest channel in r²SCAN+rVV10 itself. The path is the lowest over all those hops, which may be joined through copies by symmetry. Hops that looked far lower than the highest weren't climbed. No path was tried on which the atom stays behind in place of one of the sheet's, so a lower route may exist.", "lab_check": "The barriers are unchecked, as we found no measured one for a metal's passage through a known opening. Against related measurements, mostly on supported sheets or bulk crystals, r²SCAN+rVV10 missed two of our marks. Taking a top under the free atom's energy plus 0.3 eV as passable, it gave 4 of 5 reported outcomes (3 of them inferred with DFT's help), but not the only one that was blocked, Au at bilayer silica. For K on graphene it gave a binding 46% (0.46 eV) stronger, and a height just over 7% lower, than those on graphite, against marks of 25% and 7%. It met our marks on 6 bond lengths in graphene's holes (1.2% off on average; 4 are EXAFS fits of N-doped carbon powders) and on adatoms' sites and magnetism (5 of 6 right, but not Co's site).", "known_errors": "The search can miss a lower path or minimum. A second one, with other random starts and twice the effort, moved 5 of 58 random cases' barriers by over 0.1 eV: one down by 0.4 eV (53%), and four up by 8 to 14%. Another learned potential led DFT to a barrier over 0.1 eV lower in 2 of 27 (by 4 to 5%), and to such a deeper minimum in 1 of 28 (by 7% of its binding). Cells about twice as large moved 10 barriers by 0.05 eV on average (1.5% of their mean, but 45% of the smallest), and their binding energies by up to 7%, though the cases that depend most on the k-mesh weren't among them. In 4 cases VASP, on the same structures, differed by up to 0.02 eV in the barrier (at most 8%) and up to 0.13 eV in the binding energy (29% of that one).", "definitions": "A minimum counts if the guest has pulled none of the sheet's atoms from its place and lies within 3.3 Å of the defect's axis, or else only where no other was found. A landing is the lowest such one that an atom dropped from that side relaxed into, which can lie within the sheet, or at which the proposed paths stopped at over 2.2 Å from the middle on that side, if the way from there has the same top. A barrier is the path's top over that landing, so it leaves out the energy to get away again afterwards. The binding energy is the free atom's and the empty sheet's, less that of the deepest minimum that counts, which needn't lie on the path. A height is over the sheet's middle plane, as that lies about the atom. The solid metal is hcp Cd.", "empty_sheet": {"cell": "Mo27Se53", "unstrained_lattice_constant_A": 3.304, "faces_are_alike": false, "widest_straight_channel_radius_to_the_nuclei_A": 1.83, "cell_moment_muB": {"r²SCAN+rVV10": 0.0, "HSE06+rVV10": 0.0, "rev-vdW-DF2": 0.0, "RPBE": 0.0}, "highest_filled_and_lowest_empty_level_from_the_upper_vacuum_eV": {"r²SCAN+rVV10": [-5.6, -4.42], "HSE06+rVV10": [-5.84, -4.23]}, "about": "This is the lowest form that was found from starts near the plain cut. One whose atoms have hopped to other sites could be lower.", "largest_move_as_the_opening_relaxed_A": 0.16}, "free_atom_moment_muB": {"r²SCAN+rVV10": 0.0, "HSE06+rVV10": 0.0, "rev-vdW-DF2": 0.0, "RPBE": 0.0}, "energies": {"barrier_from_above_eV": {"r²SCAN+rVV10": 4.89, "HSE06+rVV10": 4.9, "rev-vdW-DF2": 4.84, "RPBE": 4.8}, "barrier_from_below_eV": {"r²SCAN+rVV10": 4.13, "HSE06+rVV10": 3.8, "rev-vdW-DF2": 4.62, "RPBE": 4.92}, "binding_energy_eV": {"r²SCAN+rVV10": 1.0, "HSE06+rVV10": 1.35, "rev-vdW-DF2": 0.38, "RPBE": -0.28}, "top_over_the_free_atom_eV": {"r²SCAN+rVV10": 3.89, "HSE06+rVV10": 3.54, "rev-vdW-DF2": 4.46, "RPBE": 5.08}, "deepest_minimum_over_the_solid_metal_eV": {"r²SCAN+rVV10": 0.32}, "top_over_the_solid_metal_eV": {"r²SCAN+rVV10": 5.22}, "deepest_minimum_over_an_adatom_on_the_perfect_sheet_eV": {"r²SCAN+rVV10": -0.76, "HSE06+rVV10": -1.09, "rev-vdW-DF2": -0.21, "RPBE": 0.12}, "top_over_an_adatom_on_the_perfect_sheet_eV": {"r²SCAN+rVV10": 4.13, "HSE06+rVV10": 3.8, "rev-vdW-DF2": 4.63, "RPBE": 4.92}}, "agreement": {"barrier_from_above": "The 4 functionals span 0.10 eV (2% of r²SCAN+rVV10's value), and agree on the sign.", "binding_energy": "The 4 functionals span 1.63 eV (163% of r²SCAN+rVV10's value), and differ in sign.", "top_over_the_free_atom": "The 4 functionals span 1.54 eV (40% of r²SCAN+rVV10's value), and agree on the sign."}, "rates": {"about": "log₁₀ of the passages a second of an atom at the upper landing, by Arrhenius's law with an assumed, and not calculated, attempt frequency of 10¹³ per second. It leaves out getting away on the far side, and the atom's leaving by easier ways.", "at_100_C": {"r²SCAN+rVV10": -53.0, "HSE06+rVV10": -53.2, "rev-vdW-DF2": -52.4, "RPBE": -51.8, "spread_in_decades": 1.4}, "at_400_C": {"r²SCAN+rVV10": -23.6, "HSE06+rVV10": -23.7, "rev-vdW-DF2": -23.2, "RPBE": -22.9, "spread_in_decades": 0.7}}, "landing_from_above": {"height_A": 2.0, "nearest_neighbours_A": {"Mo": [2.83, 2.83, 2.83]}, "guest_hirshfeld_moment_muB": 0.12, "guest_bader_charge_e": 0.4, "largest_move_of_a_sheet_atom_A": 0.15, "cell_moment_muB": {"r²SCAN+rVV10": 2.0, "HSE06+rVV10": 2.0, "rev-vdW-DF2": 2.0, "RPBE": 2.0}, "highest_filled_and_lowest_empty_level_from_the_upper_vacuum_eV": {"r²SCAN+rVV10": [-4.99, -4.17], "HSE06+rVV10": [-5.38, -4.07]}}, "landing_from_below": {"height_A": -4.53, "nearest_neighbours_A": {"Se": [3.44, 3.44, 3.46]}, "guest_hirshfeld_moment_muB": 0.0, "guest_bader_charge_e": 0.09, "largest_move_of_a_sheet_atom_A": 0.03, "cell_moment_muB": {"r²SCAN+rVV10": 0.0, "HSE06+rVV10": 0.0, "rev-vdW-DF2": 0.0, "RPBE": 0.0}, "highest_filled_and_lowest_empty_level_from_the_upper_vacuum_eV": {"r²SCAN+rVV10": [-5.43, -4.42], "HSE06+rVV10": [-5.62, -4.24]}}, "top_of_the_path": {"height_A": -1.88, "nearest_neighbours_A": {"Se": [2.38, 2.65, 2.65], "Mo": [2.69]}, "guest_hirshfeld_moment_muB": 0.07, "guest_bader_charge_e": 0.54, "sheet_bonds_opened": ["Mo–Se from 2.49 to 4.82 Å"], "sheet_bonds_made": ["Mo–Se from 4.21 to 2.69 Å"], "largest_move_of_a_sheet_atom_A": 1.45, "cell_moment_muB": {"r²SCAN+rVV10": 2.0, "HSE06+rVV10": 2.0, "rev-vdW-DF2": 2.0, "RPBE": 2.0}, "highest_filled_and_lowest_empty_level_from_the_upper_vacuum_eV": {"r²SCAN+rVV10": [-5.11, -4.57], "HSE06+rVV10": [-5.29, -4.55]}, "energy_of_bending_the_sheet_alone_eV": 5.28}, "path": {"about": "From above to below, in r²SCAN+rVV10, without the finer mesh. Energies count from the landing from above, and the images' include the smearing's entropy.", "steps": [{"minimum_eV": 0.0, "height_A": 2.0, "nearest_neighbours_A": {"Mo": [2.83, 2.83, 2.83]}}, {"hop": "climbed", "top_eV": 4.87, "images_height_A": [2.0, 1.65, 1.48, 0.54, -0.77, -1.88, -2.92, -3.47, -4.53], "images_eV": [0.0, 1.81, 2.86, 3.48, 4.31, 4.87, 4.71, 2.11, 0.78], "images_cell_moment_muB": [2.0, 2.0, 0.0, 0.0, 0.0, 0.0, 0.0, 0.0, 0.0]}, {"minimum_eV": 0.78, "height_A": -4.53, "nearest_neighbours_A": {"Se": [3.44, 3.44, 3.46]}}], "crosses_this_far_from_the_axis_A": 0.8}, "structures": {"about": "Cartesian positions in Å, from r²SCAN+rVV10, of the guest and of 24 of the sheet's atoms about its way.", "cell": [[14.866, 8.583, 0.0], [-14.866, 8.583, 0.0], [0.0, 0.0, 17.0]], "empty": ["Mo 3.26 -1.88 -0.04", "Mo 1.57 0.90 -0.10", "Se 3.19 0.00 1.62", "Se 3.29 0.02 -1.70", "Mo 4.93 0.95 0.00", "Mo -1.57 0.90 -0.10", "Se 0.00 0.00 -1.81", "Mo -3.29 3.79 0.00", "Se -1.60 2.76 1.62", "Se -1.66 2.84 -1.70", "Mo 0.00 3.77 -0.04", "Se 1.60 2.76 1.62", "Se 1.66 2.84 -1.70", "Mo 3.29 3.79 0.00", "Se 4.94 2.85 1.67", "Se 4.96 2.86 -1.64", "Mo -3.26 -1.88 -0.04", "Se -1.59 -2.76 1.62", "Se -1.63 -2.86 -1.70", "Mo 0.00 -1.81 -0.10", "Se 1.59 -2.76 1.62", "Se 1.63 -2.86 -1.70", "Se -3.19 0.00 1.62", "Se -3.29 0.02 -1.70"], "landing_from_above": ["Cd 0.00 0.00 1.98", "Mo 3.29 -1.90 -0.01", "Mo 1.69 0.98 -0.07", "Se 3.27 0.00 1.65", "Se 3.33 0.00 -1.69", "Mo 4.95 0.95 0.00", "Mo -1.69 0.98 -0.07", "Se 0.00 0.00 -1.66", "Mo -3.30 3.82 0.00", "Se -1.63 2.84 1.65", "Se -1.66 2.89 -1.69", "Mo 0.00 3.80 -0.01", "Se 1.63 2.84 1.65", "Se 1.66 2.88 -1.69", "Mo 3.30 3.82 0.00", "Se 4.95 2.86 1.66", "Se 4.96 2.86 -1.65", "Mo -3.29 -1.90 -0.01", "Se -1.64 -2.83 1.65", "Se -1.67 -2.88 -1.69", "Mo 0.00 -1.95 -0.07", "Se 1.64 -2.83 1.65", "Se 1.67 -2.88 -1.69", "Se -3.27 0.00 1.65", "Se -3.33 0.00 -1.69"], "landing_from_below": ["Cd 1.77 1.01 -4.62", "Mo 3.26 -1.89 -0.04", "Mo 1.57 0.91 -0.12", "Se 3.18 0.01 1.61", "Se 3.30 0.01 -1.71", "Mo 4.93 0.96 0.00", "Mo -1.57 0.91 -0.10", "Se -0.01 0.00 -1.82", "Mo -3.29 3.79 0.01", "Se -1.60 2.76 1.62", "Se -1.67 2.84 -1.70", "Mo 0.00 3.77 -0.04", "Se 1.60 2.75 1.61", "Se 1.66 2.85 -1.71", "Mo 3.29 3.79 0.00", "Se 4.94 2.85 1.67", "Se 4.96 2.86 -1.65", "Mo -3.26 -1.88 -0.04", "Se -1.59 -2.76 1.62", "Se -1.63 -2.86 -1.70", "Mo 0.00 -1.81 -0.10", "Se 1.59 -2.76 1.62", "Se 1.63 -2.87 -1.70", "Se -3.18 0.00 1.62", "Se -3.29 0.02 -1.70"], "top_of_the_path": ["Cd 1.23 0.71 -2.11", "Mo 3.34 -1.95 -0.08", "Mo 2.82 1.63 -0.15", "Se 3.35 -0.06 1.61", "Se 3.71 -0.19 -1.85", "Mo 5.22 0.73 0.06", "Mo -1.74 0.70 -0.40", "Se -0.78 -0.45 -2.57", "Mo -3.26 3.74 -0.02", "Se -1.53 2.54 1.43", "Se -1.65 2.85 -1.78", "Mo -0.02 3.87 -0.08", "Se 1.62 2.93 1.61", "Se 1.69 3.30 -1.85", "Mo 3.24 4.16 0.06", "Se 4.87 2.81 1.65", "Se 4.83 2.79 -1.52", "Mo -3.41 -1.97 -0.15", "Se -1.66 -2.73 1.49", "Se -1.85 -3.08 -1.83", "Mo -0.26 -1.86 -0.40", "Se 1.43 -2.60 1.43", "Se 1.64 -2.85 -1.78", "Se -3.19 -0.08 1.49", "Se -3.60 -0.06 -1.83"]}, "run_times": ["relaxation with r²SCAN+rVV10 in our DFT code (3 atoms): 7 s on 8 vCPUs (AMD EPYC).", "starting structures, relaxed by the learned potential PET-MAD-S 1.6 (80 atoms): 46 s on 4 vCPUs (AMD EPYC).", "r²SCAN+rVV10 relaxations in our DFT code, with searches for lower electronic states, 23 runs (80 to 81 atoms): 147 to 1,757 s each on 16 vCPUs (AMD EPYC, Intel Xeon).", "a search for resting places and paths, by the learned potential PET-MAD-S 1.6 (81 atoms): 1,311 s on 8 vCPUs (AMD EPYC).", "r²SCAN+rVV10 climbing elastic band in our DFT code, with a search for lower electronic states at its top, 3 runs (81 atoms): 9,752 to 12,195 s each on 16 vCPUs (Intel Xeon).", "single points in our DFT code, with searches for lower electronic states, by r²SCAN+rVV10, rev-vdW-DF2, RPBE, 5 runs (1 to 81 atoms): 18 to 1,615 s each on 16 vCPUs (AMD EPYC, Intel Xeon).", "HSE06+rVV10 single point in our DFT code, started from r²SCAN+rVV10's, with searches for lower electronic states, 4 runs (80 to 81 atoms): 45 to 119 s each on one H100.", "single points in our DFT code, with searches for lower electronic states, by r²SCAN+rVV10 (80 atoms): 595 s on 16 vCPUs (AMD EPYC).", "HSE06+rVV10 single point in our DFT code, started from r²SCAN+rVV10's, with searches for lower electronic states (1 atoms): 13 s on one H200.", "r²SCAN+rVV10 relaxation of the solid metal in our DFT code (2 atoms): 8 s on 8 vCPUs (AMD EPYC)."]}